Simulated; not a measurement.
{"title": "H₂O breaking the Ge–Si dimer bond of (*Ge)₂(*SiH)GeH, on Si₀.₅Ge₀.₅(100)-(2×1), with one H on each dimer atom", "sort": "cleavage of a dimer bond", "process": "chemical etching, by neutral molecules or atoms in a vacuum, with no ions, light or solvent", "equation": "(*Ge)₂(*SiH)GeH + H₂O(g) → (*Ge)₂GeH(OH) + *SiH₂", "notation": "A star marks an atom that is bound to the rest of the solid, a dot a dangling bond, and (g) one molecule or atom in the gas.", "surface": "Si₀.₅Ge₀.₅(100)-(2×1), with one H on each dimer atom.", "molecules": ["H₂O, water"], "series": [{"series": "A molecule breaks one of a surface atom's bonds (the proton's relay: none; the surface: Si₀.₅Ge₀.₅(100)-(2×1), with one H on each dimer atom; the site: 1; the bond: to *SiH (a dimer bond); the atom's end groups: H; the atom's bonds to the solid: 3)", "what_changes": "the etchant", "here": "H₂O"}, {"series": "A molecule breaks one of a surface atom's bonds (the etchant: H₂O; the proton's relay: none; the surface: Si₀.₅Ge₀.₅(100)-(2×1), with one H on each dimer atom; the site: 1; the atom's end groups: H; the atom's bonds to the solid: 3; the kind of bond: one to the solid)", "what_changes": "the bond", "here": "to *SiH (a dimer bond)"}, {"series": "A molecule breaks one of a surface atom's bonds (the etchant: H₂O; the proton's relay: none; the surface: Si₀.₅Ge₀.₅(100)-(2×1), with one H on each dimer atom; the site: 1; the bond: to *SiH (a dimer bond); the atom's bonds to the solid: 3)", "what_changes": "the atom's end groups", "here": "H"}, {"series": "A molecule breaks one of a surface atom's bonds (the etchant: H₂O; the proton's relay: none; the atom's end groups: H; the atom's bonds to the solid: 3; the kind of bond: one to the solid)", "what_changes": "the surface and its site, and where an atom has unlike bonds the one that breaks", "here": "Si₀.₅Ge₀.₅(100)-(2×1), with one H on each dimer atom; site 1; (*Ge)₂(*SiH)GeH; bond to *SiH (a dimer bond)"}], "method": {"slab": "The slab was cut from the bulk crystal, with 7 atomic layers and an H-capped back. The lowest 2 layers and their H are held. For this record DFT relaxed all but the 32 held atoms of the slab's 80 (Ge₂₈Si₂₈H₂₄), in a periodic cell of 11.07 by 11.07 Å at 90° (1.22 nm²) that is 27.5 Å high.", "dft": "Plane-wave PAW DFT, with a cutoff of 540 eV (around which the plane waves fade out), a 2×2 mesh of k-points shifted from Γ by 0.5 and 0.5 of a step, Gaussian smearing of 0.01 eV and a dipole correction. Each gas is one molecule in a box, at the same cutoff. Structures were converged on r²SCAN+rVV10's own forces, to 0.03 eV/Å unless a doubt says otherwise, by our optimiser, in which a learned potential only chooses the next point. Each energy is then a single point with a search for lower electronic states, magnetic ones included. The values in HSE06-D3(BJ), rev-vdW-DF2, RPBE and ωB97M-V are such single points on r²SCAN+rVV10's structures, and not those methods' own minima or saddles. RPBE has no dispersion term, so can put a state that dispersion binds, as it does a large adsorbed molecule, far too high.", "search": "Paths were searched with the potential PET-MAD (PET-MAD-S 1.6, learned from r²SCAN without spin), with D3(BJ) added. From 1 choice of reacting atoms it relaxed 112 poses with the bonds half made, tried to climb from 16 of them to saddles, and drove the bonds from 10 other starts, and found 22 paths, repeats included. 2 of the lowest paths were then tried in DFT. The record gives one that runs downhill from the gas if there is one, and otherwise the lowest, preferring those without side reactions. Each saddle has a negative curvature in DFT, and was followed down on both sides. A lower path, or another reaction altogether, may exist. Any barrier between the gas and the path's start wasn't searched for in DFT. Beside those counts, a second search from 35 new starts, with another learned potential, offered DFT one further path. The path that is given came from it.", "zero_point_terms": "They are harmonic, from the vibrations of 11 atoms at and around the reacting bonds, with all the others held.", "warnings": "The optimiser's points go through the program's interface for dynamics, which can warn of a trajectory's energy whenever the search jumps to an unrelated structure. A real change of electronic state at a given structure shows against its single point, and is then listed as a doubt."}, "known_errors": ["Where 17 saddles from the same search were set against experiments, mostly for small molecules on silicon and metals, r²SCAN+rVV10's energy from the gas was off by 0.38 eV on average (70% of their mean size), and too low in 16. Against seven measured activation energies of eliminations from silanes, halodisilanes and germanes in the gas, r²SCAN+rVV10 with zero-point terms was off by 0.18 eV on average (8%), and missed our mark on the changes between like reactions (0.28 eV off, or about 100% of their mean size). On those molecules ωB97M-V (7%) and CCSD(T) (5%) met our marks. The highest step of one atom's removal didn't predict the measured activation energies of eight whole etches of Si and SiO₂, and missed our mark. Three of those, all by halogens or their atoms, had a stage for which no path to a stable product was found, and the other five were off by 0.8 eV on average (about 80%).", "In a random 44 steps with a whole barrier, a harder search from another seed moved that by a mean 0.04 eV (3%), and lowered no highest saddle by over 0.05 eV, but in two it found only a barrier 0.3 or 0.5 eV (5 or 48%) higher. Of eight with a partial or stray path, it lowered one by 1.05 eV (75% of those barriers' mean). Of 11 with no barrier, it gave a saddle in one. ", "Energies are electronic ones, extrapolated to no smearing, with no zero-point, thermal or entropy terms and no spin–orbit coupling. They hold for this slab and coverage, and the slab's size wasn't varied for this case."], "doubts": ["The alloy is one random arrangement, with each layer half Ge and every dimer Si–Ge, whereas Ge gathers at a real face."], "reacting_bonds": {"mechanism_searched": "The reacting Ge atom gains OH, and the Si atom from which it parts gains H.", "site_and_mechanism": "directly", "bonds_to_form": ["Ge52–O81", "Si49–H82"], "bonds_to_break": ["O81–H82", "Ge52–Si49"]}, "outcome": "One saddle was found on the path.", "values": [{"quantity": "barrier", "definition": "The energy of the saddle less that of the adsorbed complex. The path itself starts 0.07 eV above the latter, and no barrier between those two was calculated.", "eV": {"r²SCAN+rVV10": 1.54, "HSE06-D3(BJ)": 1.53, "rev-vdW-DF2": 1.37, "RPBE": 1.43, "ωB97M-V": 1.72}, "agreement": "The slab's 4 methods with dispersion span 0.35 eV, or 23% of r²SCAN+rVV10's value.", "zero_point_term_to_add_eV": {"r²SCAN+rVV10": -0.01}}, {"quantity": "saddle's energy from the gas", "definition": "The energy of the saddle less that of the reactants apart. It's negative where the saddle lies below the gas's level.", "eV": {"r²SCAN+rVV10": 1.29, "HSE06-D3(BJ)": 1.3, "rev-vdW-DF2": 1.17, "RPBE": 1.53, "ωB97M-V": 1.46}, "agreement": "The slab's 4 methods with dispersion agree on the sign, and span 0.29 eV, or 22% of r²SCAN+rVV10's value. RPBE, without dispersion, has the same sign as r²SCAN+rVV10.", "zero_point_term_to_add_eV": {"r²SCAN+rVV10": 0.04}}, {"quantity": "reverse barrier", "definition": "The energy of the saddle less that of the path's end.", "eV": {"r²SCAN+rVV10": 1.39, "HSE06-D3(BJ)": 1.3, "rev-vdW-DF2": 1.23, "RPBE": 1.21, "ωB97M-V": 1.58}, "agreement": "The slab's 4 methods with dispersion span 0.35 eV, or 25% of r²SCAN+rVV10's value.", "zero_point_term_to_add_eV": {"r²SCAN+rVV10": 0.05}}, {"quantity": "largest rise", "definition": "Each method's own largest rise from one state to a later one, between the reactants and the products, among the states that it calculated. In r²SCAN+rVV10 it's from the adsorbed complex to the saddle.", "eV": {"r²SCAN+rVV10": 1.54, "HSE06-D3(BJ)": 1.53, "rev-vdW-DF2": 1.37, "RPBE": 1.53, "ωB97M-V": 1.72}, "agreement": "The slab's 4 methods with dispersion span 0.35 eV, or 23% of r²SCAN+rVV10's value.", "zero_point_term_to_add_eV": {"r²SCAN+rVV10": -0.01}}, {"quantity": "adsorption energy", "definition": "The energy of the adsorbed complex less that of the reactants apart. It's negative where the gas binds, before it reacts. Only places near the reacting sites were searched.", "eV": {"r²SCAN+rVV10": -0.25, "HSE06-D3(BJ)": -0.23, "rev-vdW-DF2": -0.21, "RPBE": 0.1, "ωB97M-V": -0.26}, "agreement": "The slab's 4 methods with dispersion agree on the sign, and span 0.05 eV, or 20% of r²SCAN+rVV10's value. RPBE, without dispersion, has the opposite sign to r²SCAN+rVV10.", "zero_point_term_to_add_eV": {"r²SCAN+rVV10": 0.05}}, {"quantity": "reaction energy", "definition": "The energy of the path's end less that of the reactants apart. It's negative where the step releases energy. The product is the minimum in which this path ends, and may not be the lowest.", "eV": {"r²SCAN+rVV10": -0.09, "HSE06-D3(BJ)": 0.0, "rev-vdW-DF2": -0.06, "RPBE": 0.32, "ωB97M-V": -0.12}, "agreement": "The slab's 4 methods with dispersion span 0.12 eV. RPBE, without dispersion, has the opposite sign to r²SCAN+rVV10.", "zero_point_term_to_add_eV": {"r²SCAN+rVV10": -0.01}}, {"quantity": "reaction energy to the lowest product found", "definition": "The same equation's energy, to the lowest product found, which was built from another form of it by exchanging the places of unlike groups on one or two atoms, and relaxed by DFT. No path to that product was calculated. This case's series take this value. Its route or site: directly. In it Si49 is bonded to H82, H73, Si42 and Ge41; Ge52 is bonded to H76, O81, Ge44 and Ge45; O81 is bonded to H83 and Ge52; H82 is bonded to Si49.", "eV": {"r²SCAN+rVV10": -0.19, "HSE06-D3(BJ)": -0.07, "rev-vdW-DF2": -0.13, "RPBE": 0.34, "ωB97M-V": -0.25}, "agreement": "The slab's 4 methods with dispersion agree on the sign, and span 0.18 eV, or 95% of r²SCAN+rVV10's value. RPBE, without dispersion, has the opposite sign to r²SCAN+rVV10."}], "rate_constants": {"about": "log₁₀ of rates in s⁻¹ over one saddle at one site, by harmonic transition-state theory. Each takes its method's energies, and r²SCAN+rVV10's quantum vibrations of the atoms that the zero-point terms cover, with those under 50 cm⁻¹ raised to that. The spread is that of the methods with dispersion. It isn't the whole error, since tunnelling, other paths, anharmonic motion and the other atoms' entropy are left out. None is given where a barrier is too low for the theory, or from a molecule that the method binds by under 3kT. They haven't been checked against measurements, and aren't rates of growth or etching.", "tables": [{"of": "From the gas over the saddle. It's for a free site and an ideal gas at 1 Torr, and holds while adsorbed molecules mostly desorb again. None is given where they would mostly fill the site.", "rates": [{"celsius": 25, "log10_per_second": {"r²SCAN+rVV10": -19.4, "HSE06-D3(BJ)": -19.6, "rev-vdW-DF2": -17.4, "RPBE": -23.4, "ωB97M-V": -22.2}, "spread_in_decades": 4.8}, {"celsius": 250, "log10_per_second": {"r²SCAN+rVV10": -9.8, "HSE06-D3(BJ)": -9.9, "rev-vdW-DF2": -8.6, "RPBE": -12.1, "ωB97M-V": -11.4}, "spread_in_decades": 2.8}, {"celsius": 600, "log10_per_second": {"r²SCAN+rVV10": -4.6, "HSE06-D3(BJ)": -4.6, "rev-vdW-DF2": -3.9, "RPBE": -5.9, "ωB97M-V": -5.5}, "spread_in_decades": 1.6}]}, {"of": "From the adsorbed complex over the saddle. The molecule can desorb instead, so this doesn't rank gases by how readily they react.", "rates": [{"celsius": 25, "log10_per_second": {"r²SCAN+rVV10": -13.8, "HSE06-D3(BJ)": -13.6, "rev-vdW-DF2": -10.9, "RPBE": null, "ωB97M-V": -16.7}, "spread_in_decades": 5.8}, {"celsius": 250, "log10_per_second": {"r²SCAN+rVV10": -2.8, "HSE06-D3(BJ)": -2.7, "rev-vdW-DF2": -1.2, "RPBE": null, "ωB97M-V": -4.5}, "spread_in_decades": 3.3}]}, {"of": "Backwards from the path's end over the saddle.", "rates": [{"celsius": 25, "log10_per_second": {"r²SCAN+rVV10": -11.8, "HSE06-D3(BJ)": -10.4, "rev-vdW-DF2": -9.1, "RPBE": -8.8, "ωB97M-V": -15.1}, "spread_in_decades": 6.0}, {"celsius": 250, "log10_per_second": {"r²SCAN+rVV10": -1.4, "HSE06-D3(BJ)": -0.5, "rev-vdW-DF2": 0.2, "RPBE": 0.4, "ωB97M-V": -3.2}, "spread_in_decades": 3.4}, {"celsius": 600, "log10_per_second": {"r²SCAN+rVV10": 4.2, "HSE06-D3(BJ)": 4.7, "rev-vdW-DF2": 5.1, "RPBE": 5.2, "ωB97M-V": 3.1}, "spread_in_decades": 2.0}]}]}, "states": {"about": "All of these are r²SCAN+rVV10's, unless a key names another method. An atom's number is its place in the cell, and a bonded neighbour is any atom within about 1.3 times the sum of the covalent radii, which at a saddle can be a mere contact. Energies count from the surface before the step, with any arriving gas far away. An imaginary wavenumber is from DFT's curvature along a direction that the optimiser's model gave, so its size is a lower limit. Stiff vibrations are the harmonic ones above 1300 cm⁻¹, of the atoms around the reacting bonds alone. Bader's charges are left out where their basins were doubtful, and on a slab with covalent bonds between like atoms, where their signs can mislead. Löwdin's are on another scale, and are too positive by the electrons that their orbitals miss, as their mean shows. A slab's gap and edges are those of the whole thin slab at its k-points, surface states and underside included, so they aren't the material's own. Those points omit Γ, so they can overstate even the slab's gap, and serve only to compare states. Where a molecule has no bound empty level, its LUMO is a state of its box. The dipole is the whole cell's, and is positive where its positive end is on top.", "in_order": [{"state": "the surface before the step", "is": "a minimum", "lengths_Å": {"Ge52–Si49": 2.45}, "stiff_vibrations_per_cm": [2054, 2159], "bonded_neighbours_Å": {"Si49": "H73 1.49, Si42 2.36, Ge41 2.40, Ge52 2.45", "Ge52": "H76 1.54, Ge44 2.44, Ge45 2.45, Si49 2.45"}, "loewdin_charges_e": {"Si49": 0.2, "Ge52": 0.08, "mean of all atoms": 0.03}, "gap_eV": {"r²SCAN+rVV10": 1.68, "HSE06-D3(BJ)": 2.07}, "band_edges_from_the_vacuum_eV": {"r²SCAN+rVV10": {"highest_filled": -5.06, "lowest_empty": -3.38}, "HSE06-D3(BJ)": {"highest_filled": -5.27, "lowest_empty": -3.2}}, "dipole_e_Å": 0.01}, {"state": "the arriving gas", "is": "a molecule of H₂O", "lengths_Å": {"O81–H82": 0.96}, "stiff_vibrations_per_cm": [1642, 3811, 3913], "bonded_neighbours_Å": {"O81": "H82 0.96, H83 0.96", "H82": "O81 0.96"}, "loewdin_charges_e": {"O81": -0.73, "H82": 0.43, "mean of all atoms": 0.04}, "homo_lumo_gap_eV": {"r²SCAN+rVV10": 7.22, "HSE06-D3(BJ)": 7.97}}, {"state": "the adsorbed complex", "is": "a minimum off the path, the lowest that was found with the gas whole, which may lie at another site", "energy_eV": -0.25, "lengths_Å": {"O81–H82": 0.96, "H83–H74": 2.11, "H83–Ge50": 3.01}, "stiff_vibrations_per_cm": [1639, 2071, 2156, 3746, 3840], "bonded_neighbours_Å": {"Ge50": "H74 1.54, Si47 2.40, Si42 2.41, Si53 2.44", "H74": "Ge50 1.54", "O81": "H83 0.96, H82 0.96", "H82": "O81 0.96", "H83": "O81 0.96"}, "loewdin_charges_e": {"Ge50": 0.01, "H74": -0.04, "O81": -0.71, "H82": 0.41, "H83": 0.41, "mean of all atoms": 0.03}, "gap_eV": {"r²SCAN+rVV10": 1.67, "HSE06-D3(BJ)": 2.07}, "dipole_e_Å": 0.06}, {"state": "the path's start", "is": "a minimum", "energy_eV": -0.18, "lengths_Å": {"Ge52–O81": 3.4, "Si49–H82": 3.64, "O81–H82": 0.96, "Ge52–Si49": 2.45}}, {"state": "the saddle", "is": "a saddle", "energy_eV": 1.29, "lengths_Å": {"Ge52–O81": 2.17, "Si49–H82": 2.3, "O81–H82": 1.0, "Ge52–Si49": 3.25}, "angles_deg": {"H82–O81–Ge52": 94, "Si49–Ge52–O81": 69, "O81–H82–Si49": 147, "Ge52–Si49–H82": 49}, "imaginary_wavenumber_per_cm": 182, "stiff_vibrations_per_cm": [1530, 1968, 2066, 3098, 3715], "bonded_neighbours_Å": {"Si49": "H73 1.51, Si42 2.35, Ge41 2.39", "Ge52": "H76 1.56, O81 2.17, Ge45 2.43, Ge44 2.44", "O81": "H83 0.97, H82 1.00, Ge52 2.17", "H82": "O81 1.00"}, "loewdin_charges_e": {"Si49": -0.1, "Ge52": 0.33, "O81": -0.6, "H82": 0.37, "mean of all atoms": 0.03}, "gap_eV": {"r²SCAN+rVV10": 1.61, "HSE06-D3(BJ)": 2.03}, "dipole_e_Å": 0.18}, {"state": "the path's end", "is": "a minimum", "energy_eV": -0.09, "lengths_Å": {"Ge52–O81": 1.8, "Si49–H82": 1.48, "O81–H82": 2.38, "Ge52–Si49": 4.3}, "stiff_vibrations_per_cm": [2020, 2161, 2223, 3829], "bonded_neighbours_Å": {"Si49": "H82 1.48, H73 1.49, Si42 2.35, Ge41 2.39", "Ge52": "H76 1.55, O81 1.80, Ge44 2.43, Ge45 2.44", "O81": "H83 0.96, Ge52 1.80", "H82": "Si49 1.48"}, "loewdin_charges_e": {"Si49": 0.28, "Ge52": 0.58, "O81": -0.73, "H82": -0.03, "mean of all atoms": 0.03}, "gap_eV": {"r²SCAN+rVV10": 1.72, "HSE06-D3(BJ)": 2.12}, "dipole_e_Å": 0.08}]}, "structures": {"about": "Positions in Å of the reacting groups and the atoms that hold them, with the vacuum along +z. The minima and saddles are r²SCAN+rVV10's. The slab is periodic in its plane, so two bonded atoms may be printed a cell apart.", "the path's start": "Ge41 4.23 4.08 13.94; Si42 6.98 6.83 13.86; Ge44 6.83 1.44 13.93; Ge45 9.62 4.23 13.87; Si49 6.06 5.07 15.13; Ge52 7.77 3.31 15.18; H73 5.66 5.48 16.51; H76 8.19 2.93 16.61; O81 8.23 5.50 17.74; H82 8.02 6.42 17.89; H83 9.19 5.49 17.67", "the saddle": "Ge41 4.25 4.12 13.99; Si42 6.94 6.82 13.87; Ge44 6.78 1.39 13.91; Ge45 9.67 4.26 13.80; Si49 6.00 5.16 15.23; Ge52 8.27 2.84 15.18; H73 5.31 5.91 16.35; H76 9.23 1.89 15.95; O81 8.02 3.66 17.18; H82 7.38 4.37 16.89; H83 8.83 4.11 17.47", "the path's end": "Ge41 4.19 4.11 13.95; Si42 6.95 6.88 13.85; Ge44 6.84 1.38 13.94; Ge45 9.67 4.22 13.86; Si49 5.50 5.66 15.23; Ge52 8.50 2.58 15.25; H73 4.55 6.63 15.85; H76 9.56 1.55 15.69; O81 7.85 3.27 16.77; H82 6.23 4.96 16.31; H83 8.40 3.02 17.51"}, "run_times": ["search for the step's paths with the learned potential PET-MAD and D3(BJ) (83 atoms): 1,669 s on 16 vCPUs (AMD EPYC).", "starts for a second search with the learned potential PET-MAD and D3(BJ) (83 atoms): 306 s on 8 vCPUs (AMD EPYC).", "searches for saddles and their ends with a learned potential, and not DFT (83 atoms): 31 s on one shared H100.", "single points on a second search's paths with the learned potential PET-MAD and D3(BJ) (83 atoms): 18 s on 4 vCPUs (AMD EPYC).", "r²SCAN+rVV10 relaxation, with the learned potential PET-MAD choosing the steps, 6 runs (80 to 83 atoms): 66 to 97 s each on 16 vCPUs (AMD EPYC, AMD EPYC 9755, Intel Xeon).", "r²SCAN+rVV10 single point, with a search for lower electronic states, 9 runs (80 to 83 atoms): 76 to 174 s each on 16 vCPUs (AMD EPYC, AMD EPYC 9755, Intel Xeon).", "r²SCAN+rVV10 relaxation of a molecule in the DFT code, with the learned potential PET-MAD choosing the steps (3 atoms): 9 s on 8 vCPUs (AMD EPYC).", "r²SCAN+rVV10 single point of a molecule in the DFT code, with a search for lower electronic states (3 atoms): 13 s on 8 vCPUs (AMD EPYC).", "r²SCAN+rVV10 search for saddles and their ends in the DFT code, with the learned potential PET-MAD choosing the steps (83 atoms): 825 s on 16 vCPUs (AMD EPYC).", "rev-vdW-DF2 single point, with a search for lower electronic states, 2 runs (80 to 83 atoms): 81 to 125 s each on 16 vCPUs (AMD EPYC 9755, Intel Xeon).", "RPBE single point, with a search for lower electronic states, 2 runs (80 to 83 atoms): 84 to 106 s each on 16 vCPUs (AMD EPYC, AMD EPYC 9755).", "HSE06-D3(BJ) single point, with a search for lower electronic states (83 atoms): 19 s on one H100.", "ωB97M-V single point, with a search for lower electronic states (83 atoms): 46 s on one H100.", "rev-vdW-DF2 single point of a molecule in the DFT code, with a search for lower electronic states (3 atoms): 9 s on 8 vCPUs (AMD EPYC).", "RPBE single point of a molecule in the DFT code, with a search for lower electronic states (3 atoms): 6 s on 8 vCPUs (AMD EPYC).", "HSE06-D3(BJ) single point of a molecule in the DFT code, with a search for lower electronic states (3 atoms): 11 s on 8 vCPUs (AMD EPYC).", "ωB97M-V single point of a molecule in the DFT code, with a search for lower electronic states (3 atoms): 30 s on 8 vCPUs (AMD EPYC).", "HSE06-D3(BJ) single point, with a search for lower electronic states (80 atoms): 16 s on one H200.", "ωB97M-V single point, with a search for lower electronic states (80 atoms): 46 s on one H200.", "rev-vdW-DF2 single points on 3 structures in the DFT code, with a search for lower electronic states (83 atoms): 220 s on 16 vCPUs (Intel Xeon).", "RPBE single points on 3 structures in the DFT code, with a search for lower electronic states (83 atoms): 124 s on 16 vCPUs (AMD EPYC).", "HSE06-D3(BJ) single points on 3 structures in the DFT code, with a search for lower electronic states (83 atoms): 50 s on one H200.", "ωB97M-V single points on 3 structures in the DFT code, with a search for lower electronic states (83 atoms): 137 s on one H200.", "r²SCAN+rVV10 force constants by finite differences in the DFT code, 4 runs (80 to 83 atoms): 440 to 880 s each on 16 vCPUs (AMD EPYC).", "r²SCAN+rVV10 force constants by finite differences in the DFT code (3 atoms): 32 s on 8 vCPUs (AMD EPYC)."]}